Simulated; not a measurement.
{"formula": "Cs2Sr2IrO6", "space_group": "C2/m", "property": "magnetic ground state among collinear orders", "method": {"name": "r²SCAN", "program": "dft", "known_error": "On insulators without a U in our tests, it told rightly whether a magnet has a net moment or is an antiferromagnet in 124 of 135, missed measured ordered moments by 0.4 μB on average, and gave an order to 9 of 22 that really have none. Its competing phases and elements may have used any of our builds. Put on one zero, their energies agreed within 0.13 meV per atom in nine of ten, but about one magnetic run in fifty ended in another state."}, "notes": ["The moments are spins alone, and a site's is that within a sphere whose radius is about 0.4 of its atom's shortest bond. That holds only a third to three quarters of a 4d or 5d ion's spin.", "A label such as O1 counts that element's sites, in the structure's order.", "The values with spin–orbit coupling rest on a further run, with no atom moved and the spins started along c. All the others leave it out.", "With spin–orbit coupling a gap in r²SCAN is usually too narrow, so it needn't be nearer the real one than the gap without.", "The magnetic orders were compared without spin–orbit coupling, which is strong on Ir, and can change which is lowest."], "caution": "Some of these results are doubtful; see the notes after them.", "values": {"magnetic_order": "antiferromagnetic", "kind_of_order_is_decided_in_this_method": true, "net_moment_μB_per_formula_unit": 0.0, "site_moments_μB": {"Ir": [1.2, -1.2], "O1": [0.16, -0.16], "O2": [0.19, -0.19]}, "with_spin_orbit": {"sizes_of_spin_moments_μB": {"Ir": 1.14, "O": 0.17}}, "without_it_on_the_same_k_points": {"sizes_of_spin_moments_μB": {"Ir": 1.2, "O": 0.18}}, "list_of_orders": [{"order": "the ground state's order (spins opposed in all of the Ir–Ir pairs at 6.04 Å and all at 7.07 Å)", "energy_meV_per_magnetic_atom": -14.2}, {"order": "spins opposed in half of the Ir–Ir pairs at 6.04 Å and all at 7.07 Å", "energy_meV_per_magnetic_atom": -13.0}, {"order": "spins opposed in all of the Ir–Ir pairs at 6.04 Å and none at 7.07 Å", "energy_meV_per_magnetic_atom": -10.9}, {"order": "spins opposed in half of the Ir–Ir pairs at 6.04 Å and none at 7.07 Å", "energy_meV_per_magnetic_atom": -10.3}, {"order": "parallel spins", "energy_meV_per_magnetic_atom": 0}]}, "structure": {"cell": {"a": 6.168, "b": 10.386, "c": 7.073, "beta": 105.43}, "sites": [["Cs", "4g", 0, 0.1681, 0], ["Sr", "4h", 0, 0.3368, 0.5], ["Ir", "2c", 0, 0, 0.5], ["O", "4i", 0.2112, 0, 0.3345], ["O", "8j", 0.1833, 0.1357, 0.6582]], "relaxed_in": "r²SCAN", "starting_structure": "a calculated one from the Alexandria database"}, "ground_state": {"method": "r²SCAN", "program": "dft", "energy_above_hull_meV_per_atom": 64}, "notes_on_the_results": {"notes": ["By their coarse meshes of k-points, the list's energies can be several meV off.", "Spins are opposed in all of the Ir–Ir pairs at 6.04 Å and in none at 6.17 Å. With its spins parallel, the net moment is 3.00 μB per formula unit, which counts the spin outside the spheres too.", "This is the lowest state found from seven collinear starts. The list's distances and energies, per Ir, are from rougher runs with fewer k-points, on the structure relaxed from parallel spins. With the full k-points, and relaxed only where that promised a gain, this state lies 14.1 meV per Ir below parallel spins. Relaxing this order promised next to no gain, so its structure is the one to which the parallel start relaxed. The list leaves out further states, from −3.2 up.", "Without a U, the gap in r²SCAN of a compound with moments on an open d shell can be several times too narrow."]}}